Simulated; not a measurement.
{"formula": "FePd4Cu3", "space_group": "P4/mmm", "property": "plasma frequency and Fermi velocity", "method": {"name": "r²SCAN", "program": "The DFT code and BoltzTraP2 26.3.1", "known_error": "In our tests on 28 metals, its plasma frequencies missed the measured ones by 13% in the median and were mostly too high, most of all in the magnets Fe and FeSn, at 1.7 and 2.6 times the measured."}, "notes": ["BoltzTraP2 interpolated the bands from 450 irreducible k-points. The sums over the Fermi surface are at 300 K, without spin–orbit coupling. The plasma frequency is Drude's, unscreened. All electrons are taken to have one mean free path λ, which isn't calculated. Correlations that make electrons heavier are left out.", "These are the figures of the magnetic order that is given, and can change much with that order.", "The remaining notes are on the crystal's structure and ground state.", "r²SCAN can give a metal moments that are too large, or that the real one lacks, and can choose the wrong order."], "values": {"plasma_frequency_eV": 5.02, "rms_fermi_velocity_1e5_m_per_s": 6.91, "resistivity_times_mean_free_path_1e-16_ohm_m2": 16.1, "lowest_plasma_frequency_eV": 4.69, "highest_plasma_frequency_eV": 5.18, "resistivity_times_mean_free_path_along_best_axis_1e-16_ohm_m2": 14.5, "resistivity_times_mean_free_path_along_worst_axis_1e-16_ohm_m2": 20.7, "spin_polarisation_of_current_percent": 65}, "structure": {"cell": {"a": 4.18, "c": 6.118}, "sites": [["Fe", "1a", 0, 0, 0], ["Pd", "4i", 0, 0.5, 0.2499], ["Cu", "1b", 0, 0, 0.5], ["Cu", "1c", 0.5, 0.5, 0], ["Cu", "1d", 0.5, 0.5, 0.5]], "relaxed_in": "r²SCAN", "starting_structure": "a calculated one from the Alexandria database"}, "ground_state": {"method": "r²SCAN", "program": "dft", "energy_above_hull_meV_per_atom": 0, "magnetic_order": "ferromagnetic"}, "notes_on_the_results": {"notes": ["The plasma frequency is 5.18 eV in the ab plane and 4.69 along c, with a root mean square of 5.02.", "The resistivity times λ is 14.5 × 10⁻¹⁶ Ω m² in the ab plane and 20.7 along c, with a harmonic mean of 16.1.", "The mean plasma frequency is 4.56 eV for the majority spin and 2.11 eV for the minority spin, which add in squares. In these sums the two spins have 0.09 and 0.18 states per eV and atom, with root-mean-square velocities of 10.8 and 3.58 × 10⁵ m/s. With one relaxation time, the current's spin polarisation is 65%, in favour of the majority spin."]}, "run_times": {"this_property": ["r²SCAN single point with band energies, 5 runs (8 atoms, 784 k-points, spin-polarised): from 15 s (bands at 189 k-points) to 26 s (bands at 450 k-points) on 16 vCPUs (AMD EPYC), summing to 1.7 min.", "BoltzTraP2, band interpolation and Boltzmann transport, 3 runs (8 atoms, 11 bands): from 18 s (75 irreducible k-points) to 24 s (450 irreducible k-points) on 4 vCPUs (AMD EPYC), summing to 61 s.", "Together these used 32 vCPU-minutes."]}}